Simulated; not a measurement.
{"formula": "Pd5Ag2Au5", "space_group": "C2/m", "property": "optical response and colour of a metal", "method": {"name": "r²SCAN", "program": "dft", "known_error": "In our tests on 21 metals, its reflectance near 633 nm missed the measured one by 4 percentage points in the median, but by 19 to 28 in copper, TiN and AuAl₂, and in an earlier test by 38 in VN."}, "notes": ["The spectrum is that of independent particles, without local fields or spin–orbit coupling. The free electrons' damping isn't calculated, but taken as 0.1 eV. The transitions between bands are smeared by 0.1 eV, and their lifetimes, which would smooth peaks and dips, are left out.", "A reflectance is a flat surface's at normal incidence, and the colour is that of its mirror reflection in daylight. They and ε are means over polarisations. The film is free-standing and has that mean ε, and the sunlight is AM1.5G. The sphere is far smaller than the wavelength, and a value for a range is a mean over photon energy.", "r²SCAN puts the filled d bands of Au too high, so any transitions from them begin too low, in a true metal by some tenths of an eV.", "The lowest plasmon is taken as the first energy at which ε₁ rises through zero with an ε₂ under 2, or under 5 if that zero is sharp."], "values": {"unscreened_plasma_energy_of_free_electrons_eV": 5.75, "least_unscreened_plasma_energy_over_polarisations_eV": 5.35, "polarisation_of_plasmon_and_onset": "in the direction in which the crystal conducts best", "lowest_plasmon_eV": null, "interband_onset_eV": null, "reflectance_percent": {"450 nm": 51, "550 nm": 56, "633 nm": 60, "650 nm": 61}, "permittivity_at_633_nm": {"ε1": -6.8, "ε2": 16}, "interband_ε2": {"0.5 eV": 30, "0.75 eV": 23, "1 eV": 27, "1.25 eV": 24, "1.5 eV": 20, "2 eV": 15, "3 eV": 11, "5 eV": 4.9}, "plasmonic_quality_−ε1/ε2_at_633_nm": 0.42, "colour_CIELAB": {"L*": 80, "a*": 1, "b*": 5, "C*": 5}, "sunlight_absorbed_by_an_opaque_piece_percent": 36, "daylight_through_a_10_nm_film_percent": 29, "width_of_hyperbolic_range_eV": 0.0, "absorption_of_a_small_sphere_in_water_um2_per_um3": {"400 to 700 nm": 20, "700 to 1350 nm": 5.4}, "mean_interband_ε2_from_800_to_2500_nm": 24}, "structure": {"cell": {"a": 12.147, "b": 3.98, "c": 9.104, "beta": 117.09}, "sites": [["Pd", "2a", 0, 0, 0], ["Pd", "4i", 0.0848, 0, 0.7491], ["Pd", "4i", 0.1665, 0, 0.4994], ["Ag", "4i", 0.4176, 0, 0.7475], ["Au", "2d", 0, 0.5, 0.5], ["Au", "4i", 0.2495, 0, 0.2542], ["Au", "4i", 0.3354, 0, 0.0012]], "relaxed_in": "r²SCAN", "starting_structure": "a calculated one from the Alexandria database"}, "ground_state": {"method": "r²SCAN", "program": "dft", "energy_above_hull_meV_per_atom": 10, "magnetic_order": "none"}, "notes_on_the_results": {"notes": ["The free electrons' plasma energy is 5.75 eV (6.1 along b, 5.7 at 37° from a and 5.4 at 10° from c). The plasmon is given for light polarised in the direction in which the crystal conducts best. That polarisation's ε₁ first rises through zero at 6.24 eV, but with an ε₂ of 3.8 that is too damped to count as a plasmon. With such a loss a zero counts only if its width is under a fifth of its energy, and this one's width is more than that energy. That polarisation has no plasmon up to 24 eV.", "For light polarised in the direction in which the crystal conducts best, the ε₂ of the transitions between bands is already over 1 at 0.3 eV, the lowest energy that is looked at, so no onset is given.", "At 633 nm, depending on the polarisation, the reflectance runs from 58 to 61%, a contrast of 2 points by the unrounded values.", "The absorption of a small sphere of it in water has no strong, clear peak between 0.5 and 5 eV, but rises to 88 μm² per μm³ by 5 eV. The sphere's plasmon needs ε₁ near −3.5 and a small ε₂.", "From 6.19 eV to 6.48 eV, ε₁ is negative for one polarisation and positive for another. But to count as hyperbolic it has to be larger in size than ε₂ in both, and no such range is 0.05 eV wide. Within that stretch it comes nearest at 6.37 eV, where ε is −0.08 + 3.7i at 45° from c and 0.08 + 3.7i at 18° from a."]}, "run_times": {"this_property": ["r²SCAN single point with independent-particle optics (12 atoms, 300 k-points, 198 bands, k·p interpolation between the k-points): 3.6 min on 16 vCPUs (Intel Xeon)."]}}